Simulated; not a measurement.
{"formula": "Ni3OF5", "space_group": "P1", "property": "effective masses", "method": {"name": "r²SCAN+U without spin–orbit coupling or phonons, as the bare bands' conductivity masses, averaged over each edge's carriers at 300 K", "program": "The DFT code and BoltzTraP2 26.3.1"}, "notes": ["A carrier's mass is the harmonic mean over directions.", "The distance to the next band is the least at one k-point, among the states within 0.1 eV of the edge.", "The moments are held in their order, which a real crystal may have lost at 300 K. Another order, even of nearly the same energy, can halve or double a heavy mass.", "Values are capped at 50 mₑ. A heavier mass is only rough, and the interpolation's noise can make it far too light.", "These masses can depend strongly on the U, and with the same U two codes differed by a quarter in one of our tests. Real carriers in such a crystal may hop as small polarons, which are left out.", "The remaining notes are on the crystal's structure and ground state.", "In our tests on five chlorides and bromides, the gap in r²SCAN with a U was up to 1.5 eV too narrow. We have tested no fluoride, whose gap may be several eV too narrow.", "r²SCAN+U can choose the wrong magnetic order, or give one to a crystal that really has none."], "caution": "Some of these results are doubtful; see the notes after them.", "structure": {"cell": {"a": 5.559, "b": 5.573, "c": 7.249, "alpha": 72.25, "beta": 72.35, "gamma": 72.38}, "sites": [["Ni", "1a", 0, 0, 0], ["Ni", "1a", 0.0077, 0.9973, 0.5068], ["Ni", "1a", 0.322, 0.3189, 0.6711], ["Ni", "1a", 0.3311, 0.3239, 0.1809], ["Ni", "1a", 0.6679, 0.6579, 0.3393], ["Ni", "1a", 0.6783, 0.641, 0.8384], ["O", "1a", 0.2319, 0.2227, 0.4699], ["O", "1a", 0.9715, 0.3483, 0.8366], ["F", "1a", 0.03, 0.6316, 0.1692], ["F", "1a", 0.0984, 0.0926, 0.2069], ["F", "1a", 0.3039, 0.687, 0.5066], ["F", "1a", 0.3725, 0.9487, 0.8391], ["F", "1a", 0.4303, 0.4182, 0.877], ["F", "1a", 0.5683, 0.5534, 0.138], ["F", "1a", 0.6351, 0.0204, 0.1717], ["F", "1a", 0.6954, 0.2948, 0.5115], ["F", "1a", 0.7719, 0.7624, 0.5389], ["F", "1a", 0.9013, 0.8834, 0.8048]], "relaxed_in": "r²SCAN+U (U = 2.4 eV on Ni)", "starting_structure": "a calculated one from the Alexandria database"}, "values": {"electron_mass_mₑ": "over 50", "electron_masses_by_direction_mₑ": {"along [1−10]": 19, "at 5° from the normal to the ab plane": "over 50", "at 5° from [110]": "over 50"}, "electron_density_of_states_mass_mₑ": 20, "effective_density_of_conduction_states_at_300_K_per_cm3": 2.2e+21, "distance_to_the_next_conduction_band_of_its_spin_eV": 0.08, "hole_mass_mₑ": 7.0, "hole_masses_by_direction_mₑ": {"at 8° from [1−10]": 2.9, "at 14° from the normal to the ab plane": 13, "at 12° from [110]": "over 50"}, "hole_density_of_states_mass_mₑ": 7.6, "effective_density_of_valence_states_at_300_K_per_cm3": 5.3e+20, "distance_to_the_next_valence_band_of_its_spin_eV": 0.06}, "ground_state": {"method": "r²SCAN+U", "program": "dft", "energy_above_hull_meV_per_atom": 68, "magnetic_order": "antiferromagnetic"}, "notes_on_the_results": {"notes": ["Electrons: 18.8 mₑ along [1−10], 410 at 5° from the normal to the ab plane and 1200 at 5° from [110], with a harmonic mean of 53. Their density-of-states mass, with all bands and valleys, is 19.6 mₑ. At the edge's own wavevector, the next band of its spin lies 0.13 eV higher. Among the states within 0.1 eV of the edge, that vertical distance falls to about 0.08 eV.", "Holes: 2.93 mₑ at 8° from [1−10], 12.9 at 14° from the normal to the ab plane and 83 at 12° from [110], with a harmonic mean of 6.96. Their density-of-states mass, with all bands and valleys, is 7.63 mₑ. At the edge's own wavevector, the next band of its spin lies 0.27 eV lower. Among the states within 0.1 eV of the edge, that vertical distance falls to about 0.06 eV.", "The gap of these bands, 1.31 eV, is well under HSE06's, 2.81, but HSE06 can overstate the gaps of such compounds, so either may be the nearer.", "The magnetic cell is twice as large as the crystal's primitive cell. That folds the bands, so the next band can be the same one, brought from another wavevector."], "on_the_method": {"known_error": "We have no test on magnets or on bands as narrow as its electrons' and holes', whose masses depend strongly on the functional and the U, and whose real carriers often hop as small polarons."}}, "run_times": {"this_property": ["r²SCAN+U single point with band energies, 8 runs (36 atoms, 120 k-points, spin-polarised): from 97 s (bands at 20 k-points) to 4.5 min (bands at 160 k-points) on 16 vCPUs (AMD EPYC), summing to 27 min.", "BoltzTraP2, band interpolation and Boltzmann transport (36 atoms, 10 bands, 363 irreducible k-points): 7 s on 4 vCPUs (AMD EPYC).", "Together these used 7.3 vCPU-hours."]}}